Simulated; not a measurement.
{"formula": "Zr4NbGa3", "space_group": "I4/mcm", "property": "relaxed structure and formation energy", "method": {"name": "r²SCAN", "program": "dft", "known_error": "On alloys and other crystals with few anions or none in our tests, it missed measured formation enthalpies by 0.05 eV per atom and volumes by 1.5% on average. Its competing phases and elements may have used one too. Put on one zero, their energies agreed within 0.13 meV per atom in nine of ten, but about one magnetic run in fifty ended in another state."}, "notes": ["A learned potential took the relaxation's first steps, and DFT finished it. No distortion of lower symmetry was looked for, except any that an order of spins or orbitals brings, so the crystal may be unstable against one.", "The hull is built from a list of measured and predicted phases of these elements, in the same method. Most of those were relaxed by a learned potential and then loosely by DFT, which in a few left the potential's cell as it was.", "In our tests the cohesive energies of 22 transition metals missed by 0.4 eV per atom on average, and a compound carries its elements' errors in proportion.", "The states at the Fermi level are averaged over about 0.1 eV.", "A label such as Ga1 counts that element's sites, in the structure's order.", "The formation energy is relative to ω-Zr (lower in r²SCAN than its usual form), bcc Nb and α-Ga.", "Our list of phases has no other structure of this formula, so none was compared."], "caution": "Some of these results are doubtful; see the notes after them.", "values": {"formation_energy_eV_per_atom": -0.578, "energy_above_hull_meV_per_atom": 1, "cohesive_energy_eV_per_atom": 5.29, "band_gap_eV": 0.0, "states_at_fermi_level_per_eV_per_atom": 0.64, "unenhanced_sommerfeld_coefficient_mJ_per_K2_per_mol_of_atoms": 1.51, "density_g_per_cm3": 7.17, "volume_Å3_per_atom": 19.31, "magnetic_order": "antiferromagnetic", "kind_of_order_is_decided_in_this_method": false, "net_moment_μB_per_formula_unit": 0.0, "dimensions_of_bonding": 3, "is_polar": false, "nearest_neighbours_Å": {"Ga–Ga": 2.66, "Nb–Nb": 2.66, "Nb–Ga": 2.75, "Zr–Ga": 2.87}, "neighbours": {"Zr": "6 Ga (2 at 2.87, 2 at 2.89 and 2 at 3.07 Å), 7 Zr at 3.01 to 3.59 Å and 2 Nb at 3.40 Å", "Nb": "2 Nb at 2.66 Å, 4 Ga at 2.75 Å and 8 Zr at 3.40 Å", "Ga1": "2 Ga at 2.66 Å and 8 Zr at 2.87 Å", "Ga2": "2 Nb at 2.75 Å and 8 Zr (4 at 2.89 and 4 at 3.07 Å)"}, "lowest_mixture_of_other_formulas": [{"formula": "Zr3Nb2Ga3", "space_group": "P6_3/mcm", "share_of_atoms": 0.5, "formation_energy_eV_per_atom": -0.574, "structure_is_by_analogy": true}, {"formula": "Zr3Ga2", "space_group": "P4/mbm", "share_of_atoms": 0.312, "formation_energy_eV_per_atom": -0.619, "structure_is_from": "the Materials Project"}, {"formula": "Zr2Ga", "space_group": "I4/mcm", "share_of_atoms": 0.188, "formation_energy_eV_per_atom": -0.53, "structure_is_from": "the Materials Project"}], "energy_above_that_mixture_meV_per_atom": 1}, "structure": {"cell": {"a": 10.781, "c": 5.317}, "sites": [["Zr", "16k", 0.0811, 0.2212, 0], ["Nb", "4b", 0, 0.5, 0.25], ["Ga", "4a", 0, 0, 0.25], ["Ga", "8h", 0.1581, 0.6581, 0]], "relaxed_in": "r²SCAN", "before_relaxation": {"source": "a calculated one from the Materials Project", "space_group": "I4/mcm", "cell": {"a": 10.776, "c": 5.335}, "sites": [["Zr", "16k", 0.0812, 0.2209, 0], ["Nb", "4b", 0, 0.5, 0.25], ["Ga", "4a", 0, 0, 0.25], ["Ga", "8h", 0.1587, 0.6587, 0]]}}, "notes_on_the_results": {"notes": ["The relaxed crystal is itself among the listed phases, one from the Materials Project, and the Materials Project or the COD lists a sample in its space group.", "The magnetic order is undecided, since the lowest states are too close to rank with confidence. DFT often gives a metal weak moments that the real one lacks, so this one's may not be real."]}, "run_times": {"relaxation_and_ground_state": ["The learned potential PET-MAD, first guess at the structure, which DFT may not use (16 atoms): 14 s on 4 vCPUs (Intel Xeon).", "r²SCAN single point, 2 runs (16 atoms): 9 s (160 k-points, light settings) and 17 s (45 k-points, spin-polarised) on 4 vCPUs (AMD EPYC).", "r²SCAN single point, 5 runs (spin-polarised): from 12 s (16 atoms, 160 k-points, light settings) to 27 s (32 atoms, 160 k-points) on 16 vCPUs, summing to 93 s.", "r²SCAN relaxation, 2 runs (160 k-points, spin-polarised, 4 steps): 20 s (16 atoms) and 44 s (32 atoms) on 16 vCPUs (AMD EPYC).", "r²SCAN single point, 28 runs (spin-polarised, light settings): from 30 s to 6.9 min (both of those: 16 atoms, 160 k-points) on 16 vCPUs, summing to 73 min.", "r²SCAN single point with band energies (32 atoms, 160 k-points, bands at 66 k-points, spin-polarised): 58 s on 16 vCPUs (AMD EPYC).", "Together these used 21 vCPU-hours."]}}